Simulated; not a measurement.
{"formula": "MgFeSb6", "space_group": "C2/m", "property": "altermagnetism and spin splitting", "method": {"name": "r²SCAN+rVV10", "program": "dft", "known_error": "Its classing of a given order agreed with a second analysis for all 137 antiferromagnets in our tests, so it is as sure as the calculated order and structure."}, "notes": ["In the calculated order, spins are opposed in all of the Fe–Fe pairs at 4.78 Å and in none at 6.71 Å. The real crystal's pattern can be another.", "The values leave out spin–orbit coupling.", "The remaining notes are on the crystal's structure and ground state.", "r²SCAN puts the magnetic metals Cr, Fe and Co too low in energy beside many of their compounds, so one that has been made can seem unstable, most of all where that element is among its competing phases.", "r²SCAN+rVV10 can give a metal moments that are too large, or that the real one lacks, and can choose the wrong order."], "values": {"is_altermagnet": false, "largest_spin_moment_within_a_sphere_μB": 2.23}, "structure": {"cell": {"a": 13.429, "b": 9.551, "c": 9.59, "beta": 133.92}, "sites": [["Mg", "4e", 0.25, 0.25, 0], ["Fe", "4f", 0.25, 0.25, 0.5], ["Sb", "4i", 0.1436, 0, 0.7806], ["Sb", "4i", 0.15, 0, 0.4864], ["Sb", "8j", 0.0201, 0.3481, 0.1704], ["Sb", "8j", 0.1503, 0.3501, 0.6325]], "relaxed_in": "r²SCAN+rVV10", "starting_structure": "a calculated one from the Alexandria database"}, "ground_state": {"method": "r²SCAN+rVV10", "program": "dft", "energy_above_hull_meV_per_atom": 128, "magnetic_order": "antiferromagnetic"}, "notes_on_the_results": {"notes": ["It isn't an altermagnet, since a translation takes one spin's atoms to the other's, which makes the two spins' bands the same at every k-point. None of the orders that were searched is one."]}}